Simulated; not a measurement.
{"formula": "In7IrVO8", "space_group": "F-43m", "property": "refractive index and optical absorption", "method": {"name": "r²SCAN by independent particles, moved to HSE06's gap, without excitons, local fields, phonons or spin–orbit coupling", "program": "dft", "known_error": "We have no test on magnets, and in our tests on 54 other crystals with direct gaps over 1.2 eV, it missed the refractive index measured below the gap by 3% on average."}, "notes": ["HSE06 can hold up moments and open a false gap in a compound that is really a metal, as many with one d electron or a mixed valence are.", "The onsets share the error of HSE06's gap. In our tests on seven magnetic oxides of Ti or V, HSE06's gap was 0.9 to 2.2 eV wider than the measured one.", "The remaining notes are on the crystal's structure and ground state.", "r²SCAN can choose the wrong magnetic order, or give one to a crystal that really has none."], "caution": "Some of these results are doubtful; see the notes after them.", "values": {"refractive_index_at_long_wavelengths": 2.37, "electronic_permittivity": 5.61, "refractive_index_at_589_nm": 2.52, "abbe_number": null, "onset_of_direct_absorption_at_1_per_μm_eV": 2.27, "onset_above_band_gap_eV": 0.49, "onset_of_direct_absorption_at_10_per_μm_eV": 3.34, "direct_absorption_at_589_nm_per_μm": 0.019, "efficiency_of_an_ideal_solar_cell_0.5_μm_thick_by_direct_absorption_percent": 7.2}, "structure": {"cell": {"a": 10.186}, "sites": [["In", "4a", 0, 0, 0], ["In", "24g", 0.5009, 0.25, 0.25], ["Ir", "4c", 0.25, 0.25, 0.25], ["V", "4b", 0.5, 0.5, 0.5], ["O", "16e", 0.6023, 0.6023, 0.6023], ["O", "16e", 0.8801, 0.8801, 0.8801]], "relaxed_in": "r²SCAN", "starting_structure": "a calculated one from the Open Quantum Materials Database"}, "ground_state": {"method": "r²SCAN", "program": "dft", "energy_above_hull_meV_per_atom": 0, "magnetic_order": "antiferromagnetic", "kind_of_order_is_decided_in_this_method": false}, "notes_on_the_results": {"notes": ["Every transition is moved up by 1.62 eV, which makes the least direct gap 1.85 eV, as in HSE06. The band gap in HSE06 is 1.78 eV, and without phonons nothing is absorbed between the two.", "The transition across r²SCAN's least direct gap is forbidden or nearly so: its Kane energy 2|p|²/m is under 0.01 eV. The first transition at that point whose mean Kane energy is 1 eV or more lies 1.23 eV higher.", "Direct absorption that is under 1 per μm, but can still matter in a thick piece, begins at the least direct gap of 1.85 eV.", "Some polarisation reaches 1 per μm at 2.26 eV, but from 2.34 to 2.77 eV none does, and only at 3.16 eV do they all. In between, the strongest absorption falls back to 0.22 per μm, at 2.41 eV.", "Up to 9 eV, the mean ε₂, smoothed by 0.1 eV, has 6 peaks, of which the lowest in energy and the most prominent are 5.2 at 4.1 eV, 4.7 at 4.7 eV, 5.7 at 5.8 eV and 6.4 at 7.9 eV.", "Light of 589 nm lies above the direct gap, so the index there is the real part of a complex one, which we haven't tested and which can change fast with the wavelength. The mean index rises by 0.1339 from 656 to 486 nm, for an Abbe number of 11.4, which doesn't count, since the crystal absorbs at or near those wavelengths.", "Sunlight (AM1.5G) offers 20.2 mA/cm² above the band gap of 1.78 eV, of which a film 500 nm thick on a mirror, with no reflection at its front, absorbs 5.4 by direct transitions. With only the radiative loss of a perfect absorber with that gap, a film's efficiency would be 7.2%. That is as uncertain as the absorption near the edge.", "The shift exceeds the gap that it corrects, so the strength of the absorption near the edge is uncertain. Where that absorption is strong, the index is uncertain too, even at long wavelengths. In a magnet one shift for all transitions is crude, and those within an ion's own shell, which colour many such crystals, are missing. Its magnetic order, with its orbitals, has less symmetry than the given structure, and so adds to any difference between polarisations. Domains, or warmth, would average that part out. If p, d or f levels of Ir form a band edge, spin–orbit coupling mixes them, which can brighten a weak or forbidden transition, though not one that parity forbids, and can shrink the spread between polarisations.", "The order of its spins splits polarisations that the given structure makes alike, so the spread of the onsets is unsure, and the birefringence may owe something to that order.", "A weaker band lies below the main absorption, and the onset at 1 per μm may be either's.", "The remaining notes are on the crystal's structure and ground state.", "The magnetic order is undecided, since the orders that were compared may have ended in different structures or states.", "A distortion to a lower symmetry shifts atoms by up to 0.04 Å, which is averaged out in the structure that is given.", "The ground state's band edges weren't searched for again with spin–orbit coupling, so its gap with that may be too wide.", "Without a U, the gap in r²SCAN of a compound with moments on an open d shell can be several times too narrow."]}, "run_times": {"this_property": ["HSE06 single point with band energies (34 atoms, 16 k-points, bands at 4 k-points, spin-polarised): 94 s on 32 vCPUs (AMD EPYC).", "r²SCAN single point with independent-particle optics (34 atoms, 72 k-points, 36-point k-mesh for the optics, 298 bands, k·p interpolation between the k-points, spin-polarised): 3.0 min on 16 vCPUs (AMD EPYC).", "r²SCAN single point with independent-particle optics (34 atoms, 72 k-points, 1 k-point for the optics, 60 empty bands, spin-polarised): 1.9 min on 16 vCPUs (AMD EPYC).", "Together these used 2.1 vCPU-hours."]}}